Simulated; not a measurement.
{"material": "amorphous SiO₂/largely crystalline HfO₂ with an oxide layer of 50% La and 50% U", "family": "dipole layers between amorphous silica and largely crystalline hafnia", "design": {"dopant": "U", "codopant": "La", "share": 50}, "added_cations_1e14_per_cm2": {"La": 3.63, "U": 3.63}, "method": "Learned potentials made this structure. NEP89 quenched the two films, and PET-MAD relaxed them, and then, with every mass set to 25 u, melted the middle of the stack at 5000 K, held it at 3200 K for 4.5 ps, cooled it to 1400 K in 9 ps and then to 100 K, and relaxed it. r²SCAN at 500 eV (PAW, Γ point, dipole correction) then relaxed it for up to 12 steps, towards 0.12 eV/Å. Atoms tagged 0 stayed where the potentials put them, and those tagged 2 moved as one body. The undoped stacks' and crystalline oxides' values were calculated beforehand in the DFT code, with the same PAW files. A threshold shift is the vacuum step of a blank, which is the same stack with a layer of HfO₂, less this stack's.", "check_against_measurements": "This method missed its check: for six elements, differences between mean shifts were 0.32 V off, where 0.25 was allowed and predicting no change gives 0.44. That supports a large change's direction, and not its size. The other quantities are unchecked. No measured shift was compared for U.", "limits": "There is no silicon channel, gate metal or fixed charge, and the layer was put at the interface by hand. The potentials have no explicit long-range electrostatics. PET-MAD's energies favour large dipoles more than r²SCAN's do, so it probably exaggerates differences between layers. The slab's free faces can set its gap. The melt's height is fixed by an assumed volume for each oxide, which the added thickness mostly repeats.", "note": "This is one small glass. Its step scatters from glass to glass by 0.6 to 1.2 V, depending on the layer, so only the mean of many is a prediction. A state's shares are as the DFT code divides it among the atoms, and another division would give other shares.", "zero_of_the_shifts": "The blank only adds HfO₂ to HfO₂, which should shift nothing, yet its vacuum step lies 0.26 ± 0.05 V from that of the stack with no layer, for an unknown cause. So the zero of these shifts is unsure by about that much, and those from the blank were mostly more negative than the measured ones.", "threshold_shift_of_all_cells_V": {"mean": -0.339, "standard_error": 0.064, "cells": 125, "mean_from_the_stack_with_no_layer": -0.081}, "r2SCAN": {"vacuum_step_hafnia_less_silica_eV": -1.196, "slab_gap_eV": 1.529, "highest_filled_state_shares": {"Si": 0.0, "O": 0.94, "Hf": 0.05, "U": 0.01, "La": 0.0}, "lowest_empty_state_shares": {"Si": 0.0, "O": 0.14, "Hf": 0.01, "U": 0.86, "La": 0.0}, "threshold_shift_V": -0.071, "largest_force_left_eV_per_angstrom": 1.717, "dopants": {"La": {"effective_coordination_number": 5.28, "oxygen_bond_angstrom": 2.423, "share_of_its_oxygens_on_Si": 0.48, "share_of_its_oxygens_on_Hf": 0.48}, "U": {"effective_coordination_number": 3.87, "oxygen_bond_angstrom": 1.96, "share_of_its_oxygens_on_Si": 0.17, "share_of_its_oxygens_on_Hf": 0.5}}, "Si_O_Si_bridges": 44, "oxygens_on_one_Si": 10, "O_O_bonds": 0}, "structure_from_the_learned_potentials": {"cell_angstrom": [10.5, 10.5, 30.0], "elements": "Si O Si O O O O O O Si O O Si O O O Si O O O Si O O O Si O O O O O Si O Si Si Si Si Si Si O O O O O Si Si O O O Si O O Si O Si Si O O Si O Si O O O O Si O O O O O Si O O O O Hf O O O O Hf O O Hf O Hf Hf O O O O O Hf O Hf O Hf O Hf Hf Hf O Hf O Hf O Hf O Hf O O Hf O O Hf O Hf O O O O O O Hf Hf Hf Hf O O O O Hf O O O O O O O O O Hf O O O U La O La O O U U O La O O O U O O O O O O O O La O O", "tags": "11010110011110111000000011111010111100011100100100101001100110111001000112222112122212121111211211121212221122211211221112111221122222221111221211111111111111111111111111", "positions_angstrom": [[5.383, 0.556, 13.191], [8.221, 2.465, 14.543], [9.562, 9.841, 6.512], [9.542, 6.224, 12.113], [8.583, 8.67, 5.904], [2.448, 10.365, 16.065], [0.855, 1.954, 12.069], [3.155, 3.699, 8.067], [9.185, 4.072, 5.807], [3.687, 5.693, 11.47], [2.143, 0.459, 10.016], [10.179, 10.21, 11.54], [7.545, 7.71, 9.759], [2.905, 9.26, 7.8], [3.731, 8.898, 10.193], [5.718, 3.146, 9.982], [2.467, 9.496, 9.387], [1.441, 1.63, 7.503], [7.373, 2.01, 5.987], [2.531, 6.176, 7.517], [7.741, 3.559, 6.438], [5.068, 5.57, 7.797], [2.299, 7.861, 5.577], [6.284, 1.317, 8.258], [10.413, 8.718, 10.809], [1.261, 2.919, 9.768], [9.016, 8.302, 10.16], [8.082, 4.12, 12.376], [4.176, 0.603, 14.284], [8.574, 0.166, 7.529], [4.907, 8.552, 11.213], [7.752, 3.458, 8.094], [2.973, 10.045, 14.564], [6.984, 2.483, 9.184], [4.85, 2.989, 11.334], [7.225, 1.388, 15.304], [7.122, 0.737, 7.002], [2.515, 6.272, 5.9], [0.587, 4.054, 7.523], [1.945, 10.225, 13.324], [5.064, 9.712, 12.338], [3.648, 5.719, 9.865], [2.121, 0.061, 5.599], [1.067, 1.28, 5.934], [8.036, 5.74, 11.956], [4.037, 5.784, 5.423], [10.129, 0.573, 5.6], [1.106, 8.64, 9.734], [3.575, 5.255, 8.351], [0.416, 9.106, 7.024], [6.055, 2.233, 16.004], [7.108, 8.424, 6.603], [5.586, 1.932, 12.348], [5.492, 5.781, 6.236], [1.964, 9.177, 6.474], [6.334, 8.508, 10.481], [4.478, 7.13, 11.959], [1.657, 3.068, 8.239], [7.347, 8.009, 8.163], [1.88, 1.872, 10.849], [7.484, 6.221, 10.455], [6.373, 9.893, 6.444], [2.195, 5.56, 11.957], [3.388, 2.366, 11.166], [0.441, 9.767, 12.974], [0.985, 2.749, 5.225], [1.237, 5.369, 5.351], [8.038, 1.922, 10.239], [6.233, 7.219, 5.97], [6.572, 4.59, 5.91], [0.334, 4.105, 5.922], [0.589, 8.242, 12.293], [6.118, 5.85, 18.396], [2.456, 8.238, 22.955], [0.693, 3.305, 24.77], [4.205, 7.124, 23.241], [5.951, 5.718, 22.756], [4.735, 4.493, 20.654], [0.723, 6.916, 21.024], [7.71, 0.498, 24.707], [5.988, 2.944, 20.569], [4.201, 3.309, 24.768], [0.7, 0.496, 24.712], [4.199, 1.874, 23.243], [5.952, 0.075, 18.877], [0.705, 7.122, 23.248], [9.224, 5.501, 20.645], [7.697, 3.307, 24.766], [8.892, 8.248, 16.335], [0.419, 4.366, 20.623], [4.003, 9.614, 21.015], [5.988, 5.02, 15.316], [9.448, 4.457, 24.343], [0.761, 1.63, 21.139], [5.959, 6.12, 20.452], [2.444, 0.461, 22.758], [9.382, 0.492, 20.513], [4.005, 3.786, 16.925], [9.872, 5.366, 16.929], [2.447, 4.456, 24.343], [0.488, 8.138, 19.355], [5.949, 2.989, 22.948], [0.859, 2.838, 19.367], [4.198, 5.748, 24.709], [0.695, 1.871, 23.241], [4.212, 8.557, 24.77], [7.764, 4.506, 14.494], [7.51, 4.472, 20.463], [5.95, 4.458, 24.337], [7.705, 8.557, 24.768], [5.956, 8.241, 22.946], [2.532, 5.035, 17.398], [2.358, 1.428, 19.042], [9.448, 5.717, 22.762], [2.504, 5.618, 20.615], [8.07, 4.386, 16.729], [9.458, 9.71, 24.339], [9.459, 8.239, 22.954], [4.069, 6.842, 21.133], [2.191, 6.637, 18.784], [0.85, 8.276, 17.153], [0.71, 8.554, 24.775], [5.883, 8.066, 19.697], [6.055, 4.237, 17.25], [2.276, 0.189, 20.617], [7.701, 1.873, 23.237], [5.958, 9.706, 24.338], [7.791, 6.91, 21.162], [0.515, 9.64, 20.765], [5.953, 0.464, 22.756], [7.696, 5.75, 24.715], [7.705, 7.124, 23.242], [4.202, 0.498, 24.711], [2.446, 2.985, 22.958], [9.454, 0.464, 22.751], [2.442, 5.713, 22.76], [6.767, 0.442, 14.006], [7.599, 1.696, 21.144], [2.278, 9.231, 19.028], [0.585, 3.962, 17.606], [0.699, 5.746, 24.72], [2.457, 9.707, 24.343], [4.471, 1.674, 21.103], [9.447, 2.992, 22.949], [7.039, 6.147, 13.221], [9.78, 9.893, 16.488], [9.042, 1.941, 12.173], [0.066, 0.974, 16.646], [0.805, 6.158, 13.566], [2.579, 4.151, 19.245], [3.545, 5.692, 14.144], [4.937, 6.753, 14.555], [2.836, 8.405, 17.153], [5.904, 2.781, 18.621], [4.311, 1.378, 17.528], [6.144, 7.912, 15.292], [9.98, 9.951, 14.212], [3.329, 8.453, 14.697], [5.891, 9.881, 20.779], [9.648, 6.395, 18.76], [4.703, 4.49, 11.942], [9.444, 5.412, 14.878], [1.196, 5.867, 16.074], [3.844, 6.609, 16.655], [7.803, 9.644, 20.791], [7.794, 0.276, 16.341], [9.5, 9.488, 18.721], [6.787, 8.486, 17.693], [4.566, 9.23, 17.219], [9.649, 1.848, 19.142]]}, "structure_after_r2SCAN": {"cell_angstrom": [10.5, 10.5, 30.0], "elements": "Si O Si O O O O O O Si O O Si O O O Si O O O Si O O O Si O O O O O Si O Si Si Si Si Si Si O O O O O Si Si O O O Si O O Si O Si Si O O Si O Si O O O O Si O O O O O Si O O O O Hf O O O O Hf O O Hf O Hf Hf O O O O O Hf O Hf O Hf O Hf Hf Hf O Hf O Hf O Hf O Hf O O Hf O O Hf O Hf O O O O O O Hf Hf Hf Hf O O O O Hf O O O O O O O O O Hf O O O U La O La O O U U O La O O O U O O O O O O O O La O O", "tags": "11010110011110111000000011111010111100011100100100101001100110111001000112222112122212121111211211121212221122211211221112111221122222221111221211111111111111111111111111", "positions_angstrom": [[5.762, 0.647, 13.153], [8.627, 2.833, 14.284], [9.562, 9.841, 6.512], [9.971, 7.054, 11.81], [8.583, 8.67, 5.904], [2.732, 10.424, 15.932], [1.077, 1.543, 12.011], [3.155, 3.699, 8.067], [9.185, 4.072, 5.807], [3.845, 5.788, 11.455], [2.358, 0.451, 9.914], [10.173, 10.266, 11.558], [7.814, 7.904, 9.69], [2.905, 9.26, 7.8], [3.936, 8.954, 10.159], [5.705, 3.196, 9.904], [2.572, 9.419, 9.41], [1.441, 1.63, 7.503], [7.373, 2.01, 5.987], [2.531, 6.176, 7.517], [7.741, 3.559, 6.438], [5.068, 5.57, 7.797], [2.299, 7.861, 5.577], [6.284, 1.317, 8.258], [10.513, 8.683, 10.971], [1.278, 2.862, 9.793], [9.204, 8.601, 9.972], [8.957, 4.601, 12.217], [4.764, 0.578, 14.449], [8.574, 0.166, 7.529], [5.126, 8.648, 11.17], [7.752, 3.458, 8.094], [3.404, 10.16, 14.479], [6.969, 2.505, 9.161], [4.928, 3.069, 11.301], [7.709, 1.711, 15.074], [7.122, 0.737, 7.002], [2.515, 6.272, 5.9], [0.587, 4.054, 7.523], [2.555, 10.555, 13.205], [5.371, 9.795, 12.33], [3.625, 5.735, 9.87], [2.121, 0.061, 5.599], [1.067, 1.28, 5.934], [8.606, 6.131, 11.767], [4.037, 5.784, 5.423], [10.129, 0.573, 5.6], [1.271, 8.592, 9.854], [3.575, 5.255, 8.351], [0.416, 9.106, 7.024], [6.538, 2.505, 15.82], [7.108, 8.424, 6.603], [5.671, 2.02, 12.301], [5.492, 5.781, 6.236], [1.964, 9.177, 6.474], [6.56, 8.557, 10.498], [4.691, 7.208, 11.902], [1.657, 3.068, 8.239], [7.347, 8.009, 8.163], [2.061, 1.8, 10.746], [7.931, 6.384, 10.323], [6.373, 9.893, 6.444], [2.403, 5.742, 12.107], [3.441, 2.507, 11.149], [0.958, 10.369, 12.72], [0.985, 2.749, 5.225], [1.237, 5.369, 5.351], [8.008, 1.966, 10.232], [6.233, 7.219, 5.97], [6.572, 4.59, 5.91], [0.334, 4.105, 5.922], [1.179, 8.754, 12.366], [6.674, 6.064, 18.228], [3.022, 8.544, 22.775], [1.259, 3.611, 24.59], [4.771, 7.431, 23.061], [6.517, 6.024, 22.576], [5.258, 4.823, 20.485], [1.277, 7.215, 20.856], [8.275, 0.804, 24.526], [6.524, 3.275, 20.388], [4.767, 3.615, 24.588], [1.266, 0.802, 24.532], [4.765, 2.18, 23.063], [6.546, 0.382, 18.644], [1.271, 7.428, 23.068], [9.785, 5.753, 20.495], [8.263, 3.614, 24.586], [9.509, 8.721, 16.052], [0.999, 4.66, 20.44], [4.575, 9.916, 20.804], [6.587, 5.325, 15.118], [10.014, 4.763, 24.163], [1.325, 1.942, 20.954], [6.54, 6.442, 20.243], [3.01, 0.767, 22.578], [9.894, 0.838, 20.323], [4.587, 4.05, 16.745], [10.449, 5.69, 16.811], [3.013, 4.763, 24.163], [0.887, 8.479, 19.26], [6.515, 3.295, 22.768], [1.416, 3.113, 19.194], [4.764, 6.054, 24.529], [1.261, 2.177, 23.061], [4.777, 8.863, 24.59], [8.421, 4.913, 14.313], [8.056, 4.761, 20.31], [6.516, 4.764, 24.157], [8.271, 8.863, 24.588], [6.522, 8.547, 22.766], [3.11, 5.251, 17.261], [2.887, 1.655, 18.854], [10.014, 6.023, 22.582], [3.134, 5.877, 20.451], [8.669, 4.7, 16.515], [10.024, 10.016, 24.159], [10.025, 8.545, 22.774], [4.653, 7.172, 20.945], [2.842, 6.861, 18.619], [1.285, 8.552, 17.167], [1.276, 8.86, 24.595], [6.526, 8.394, 19.481], [6.642, 4.482, 17.054], [2.8, 0.456, 20.45], [8.266, 2.179, 23.057], [6.524, 10.013, 24.158], [8.376, 7.204, 20.974], [1.002, 9.98, 20.636], [6.518, 0.771, 22.576], [8.262, 6.056, 24.535], [8.271, 7.43, 23.062], [4.768, 0.804, 24.531], [3.012, 3.291, 22.778], [10.02, 0.77, 22.571], [3.007, 6.019, 22.58], [7.272, 0.74, 13.762], [8.13, 1.996, 20.954], [2.772, 9.416, 18.986], [1.177, 4.267, 17.414], [1.265, 6.052, 24.54], [3.022, 10.013, 24.163], [5.034, 1.97, 20.912], [10.013, 3.298, 22.769], [7.679, 6.489, 13.067], [10.413, 10.348, 16.282], [9.195, 2.053, 11.982], [0.66, 1.43, 16.581], [1.43, 6.87, 13.686], [3.162, 4.382, 19.08], [4.027, 5.852, 14.148], [5.381, 6.973, 14.459], [3.287, 8.554, 17.122], [6.439, 3.059, 18.445], [4.827, 1.659, 17.333], [6.559, 8.217, 15.111], [10.626, 10.567, 14.112], [3.633, 8.528, 14.559], [6.453, 10.202, 20.605], [10.176, 6.684, 18.613], [4.849, 4.576, 11.886], [10.076, 5.862, 14.769], [1.813, 6.303, 16.041], [4.46, 6.868, 16.536], [8.338, 9.954, 20.728], [8.371, 0.659, 16.109], [9.931, 9.869, 18.591], [7.382, 8.95, 17.44], [4.955, 9.504, 17.128], [10.149, 2.242, 19.004]]}, "run_times": ["melt and quench of 2 cells with the learned potential PET-MAD, 64 runs (170 atoms): 2,102 to 7,234 s each on 4 vCPUs (AMD EPYC, Intel Xeon).", "r²SCAN relaxation, 128 runs (170 atoms): 391 to 4,549 s each on 16 vCPUs (AMD EPYC, Intel Xeon).", "HSE06 single point, 4 runs (170 atoms): 601 to 2,364 s each on 16 vCPUs (AMD EPYC, Intel Xeon)."]}